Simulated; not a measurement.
{"formula": "C5H5N2NaO4", "space_group": "P-1", "property": "one free layer's structure and bands, and the energy to peel it off the crystal", "method": {"name": "r²SCAN+rVV10, with HSE06 for the gap that is marked so", "program": "dft", "known_error": "In our tests its exfoliation energies lay within the wide scatter of measurements for three crystals and 35% under the one measurement for a fourth, the gaps of 11 monolayers were on average a fifth narrower than tunnelling spectra give on a substrate (which itself narrows them), and the ionisation energies of three dichalcogenides were within 0.15 eV of the usual values on a substrate, so that with the narrow gaps their affinities came out 0.4 to 0.6 eV too large, while wide-gap BN's ionisation energy was 1.5 eV too small. Those tests were all without HSE06."}, "notes": ["The layers touch through hydrogen atoms and may be held by hydrogen bonds, which hold none of the crystals in our tests.", "Here k is in the reciprocal vectors of the layer's cell.", "The layer's values leave out spin–orbit coupling.", "The shortest contact between the crystal's layers is O–H.", "The layer was relaxed with about 14 Å of vacuum between its images, keeping its symmetry, and wasn't tested for distortions or unstable vibrations. Its cell is converged to about 0.3% by its stress, with any steps made between relaxations in fixed cells.", "The space group and the ground state are the bulk crystal's, as are the sizes of the errors in the later notes, though their warnings about the method hold for the layer too.", "The remaining notes are on the crystal's structure and ground state.", "The gap in r²SCAN+rVV10 is typically 20 to 30% too narrow, by our tests."], "caution": "Some of these results are doubtful; see the notes after them.", "structure": {"free_layer": {"layer_group_in_its_standard_setting": "p-1", "cell": {"a": 3.553, "b": 10.419, "gamma": 97.34}, "columns": ["element", "x", "y", "height_Å"], "atoms": [["Na", 0.1913, 0.3832, -0.919], ["Na", 0.8087, 0.6168, 0.919], ["C", 0.5869, 0.0165, -3.03], ["C", 0.4454, 0.8873, -2.848], ["C", 0.7925, 0.094, -2.068], ["C", 0.4837, 0.8147, -1.716], ["C", 0.3119, 0.6859, -1.677], ["C", 0.6882, 0.3141, 1.677], ["C", 0.5163, 0.1853, 1.716], ["C", 0.2075, 0.906, 2.068], ["C", 0.5546, 0.1127, 2.848], ["C", 0.4131, 0.9835, 3.03], ["O", 0.3134, 0.0226, -5.094], ["O", 0.6242, 0.1996, -4.308], ["O", 0.692, 0.3988, -2.55], ["O", 0.3153, 0.6096, -0.705], ["O", 0.6847, 0.3904, 0.705], ["O", 0.308, 0.6012, 2.55], ["O", 0.3758, 0.8004, 4.308], ["O", 0.6866, 0.9774, 5.094], ["N", 0.502, 0.082, -4.219], ["N", 0.9637, 0.1584, -1.275], ["N", 0.0363, 0.8416, 1.275], ["N", 0.498, 0.918, 4.219], ["H", 0.2867, 0.8431, -3.695], ["H", 0.6647, 0.4663, -3.186], ["H", 0.6761, 0.3201, -3.103], ["H", 0.1595, 0.6503, -2.598], ["H", 0.6347, 0.8553, -0.839], ["H", 0.3653, 0.1447, 0.839], ["H", 0.8405, 0.3497, 2.598], ["H", 0.3239, 0.6799, 3.103], ["H", 0.3353, 0.5337, 3.186], ["H", 0.7134, 0.1569, 3.695]], "relaxed_in": "r²SCAN+rVV10"}, "bulk_crystal": {"cell": {"a": 3.508, "b": 10.077, "c": 10.629, "alpha": 108.53, "beta": 99.58, "gamma": 94.17}, "sites": [["Na", "2i", 0.2467, 0.1107, 0.4249], ["C", "2i", 0.3902, 0.2204, 0.163], ["C", "2i", 0.4081, 0.1719, 0.8702], ["C", "2i", 0.4338, 0.7071, 0.0247], ["C", "2i", 0.4417, 0.6819, 0.8878], ["C", "2i", 0.4395, 0.1669, 0.7379], ["O", "2i", 0.0896, 0.4627, 0.8227], ["O", "2i", 0.1829, 0.719, 0.513], ["O", "2i", 0.2752, 0.5356, 0.6678], ["O", "2i", 0.306, 0.0643, 0.6321], ["N", "2i", 0.2532, 0.1399, 0.2055], ["N", "2i", 0.2606, 0.5548, 0.7899], ["H", "2i", 0.0461, 0.6417, 0.4327], ["H", "2i", 0.2403, 0.6709, 0.5789], ["H", "2i", 0.2589, 0.0812, 0.8843], ["H", "2i", 0.2863, 0.6208, 0.0464], ["H", "2i", 0.4054, 0.738, 0.2703]], "relaxed_in": "r²SCAN+rVV10", "starting_structure": "a measured one from the Crystallography Open Database"}}, "values": {"exfoliation_energy_meV_per_Å2": 37.8, "exfoliation_energy_meV_per_atom": 41, "layer_band_gap_eV": 2.16, "layer_gap_is_direct": false, "layer_least_direct_gap_eV": 2.59, "layer_valence_top_at": "Γ", "layer_conduction_bottom_at": "k = (0.5, −0.5)", "layer_band_gap_hse06_eV": 2.8, "layer_ionisation_energy_eV": 6.66, "layer_electron_affinity_eV": 4.5, "layer_magnetic_order": "none", "layer_thickness_between_outermost_nuclei_Å": 10.19, "layer_strain_when_freed_percent": {"least": -2.5, "greatest": 2.4}, "layer_spacing_in_the_crystal_Å": 9.47, "shortest_contact_between_layers_Å": 1.92}, "ground_state": {"method": "r²SCAN+rVV10", "program": "dft", "energy_above_hull_meV_per_atom": 417, "magnetic_order": "none"}, "notes_on_the_results": {"notes": ["Where the edges lie is less sure than the gap, since other valleys may come close.", "In HSE06, by the DFT code, at the same positions and without spin–orbit coupling, the layer's gap is 2.80 eV, indirect by 0.48 eV. The crystal's gap in HSE06 is 2.58 eV."]}, "run_times": {"this_property": ["r²SCAN+rVV10 single point, 10 runs (34 atoms): from 9 s (63 k-points) to 13 s (21 k-points, cell with vacuum) on 16 vCPUs (AMD EPYC), summing to 1.8 min.", "r²SCAN+rVV10 relaxation in a fixed cell, 11 runs (34 atoms): from 16 s (21 k-points, cell with vacuum, 6 steps) to 61 s (21 k-points, cell with vacuum, 9 steps) on 16 vCPUs, summing to 4.8 min.", "r²SCAN+rVV10 single point with band energies, 2 runs (34 atoms, 21 k-points, cell with vacuum): 19 s (bands at 53 k-points) and 20 s (bands at 43 k-points) on 16 vCPUs (AMD EPYC).", "HSE06 single point with band energies (34 atoms, 10 k-points, bands at 2 k-points, cell with vacuum): 39 s on 32 vCPUs (AMD EPYC).", "HSE06 single point with band energies (34 atoms, 36 k-points, bands at 3 k-points): 36 s on 16 vCPUs (AMD EPYC).", "Together these used 2.4 vCPU-hours."]}}